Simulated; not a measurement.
{"formula": "NaGaO2", "space_group": "R-3m", "property": "band gap under pressure", "method": {"name": "r²SCAN, from cells of slightly less and more volume with the shape and atoms relaxed, at 0 K", "program": "dft", "known_error": "In our tests of r²SCAN on nine mostly stiff crystals without moments, the gap's dE/d ln V was on average 1.0 eV from the measured one and its dE/dP 7 meV per GPa, though a soft crystal's error per GPa can be many times that."}, "notes": ["The remaining notes are on the crystal's structure and ground state.", "The gap in r²SCAN is typically 20 to 30% too narrow, by our tests."], "structure": {"cell": {"a": 2.977, "c": 15.946}, "sites": [["Na", "3a", 0, 0, 0], ["Ga", "3b", 0, 0, 0.5], ["O", "6c", 0, 0, 0.2328]], "relaxed_in": "r²SCAN", "starting_structure": "a calculated one from the Materials Cloud three-dimensional crystals database, as copied in the data set Massive Atomic Diversity"}, "values": {"gap_slope_with_pressure_meV_per_GPa": 58.4, "gap_slope_with_log_volume_eV": -7.83, "least_direct_gap_slope_with_log_volume_eV": -7.75, "hydrostatic_bulk_modulus_GPa": 134}, "ground_state": {"method": "r²SCAN", "program": "dft", "energy_above_hull_meV_per_atom": 16, "band_gap_eV": 4.04, "magnetic_order": "none"}, "notes_on_the_results": {"notes": ["With 2% less and more volume (steps of 0.02 in ln V), and the shape and atoms relaxed, the pressure changes by +2.80 and −2.56 GPa, which is a bulk modulus of 134 GPa. Each 1% of volume changes a by 0.27% and c by 0.46%.", "The r²SCAN gap changes by +158 meV when squeezed and by −155 meV when stretched, so dE/d ln V is −7.83 eV and dE/dP is 58.4 meV per GPa.", "The least direct gap changes by +157 meV when squeezed and by −153 meV when stretched, so its dE/d ln V is −7.75 eV and its dE/dP is 57.8 meV per GPa.", "The remaining notes are on the crystal's structure and ground state.", "The crystal lies 16 meV per atom above another structure of this formula, a measured one (COD 1535667) in space group Pna2_1."]}, "run_times": {"this_property": ["r²SCAN relaxation in a fixed cell, 5 runs (4 atoms, 1,323 k-points): from 9 s (1 step) to 13 s (3 steps) on 4 vCPUs (AMD EPYC), summing to 55 s.", "r²SCAN single point with band energies, 3 runs (4 atoms, 256 k-points, bands at 70 k-points): 5 to 6 s each on 4 vCPUs (AMD EPYC), summing to 17 s.", "Together these used 4.8 vCPU-minutes."]}}